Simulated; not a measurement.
{"formula": "Sr2MnO4", "space_group": "I4/mmm", "property": "magnetic ordering temperature, exchange couplings and magnons", "method": {"name": "r²SCAN linear response, with a classical Monte Carlo", "program": "The DFT code and UppASD 6.0.2"}, "notes": ["The spins are turned slightly, with all the electrons free to relax, and the energy is mapped on E = −Σ J e·e over pairs of unit vectors, so a positive J favours parallel spins.", "The response leaves out the U with which the crystal was relaxed.", "The Curie–Weiss temperature is much rougher than an ordering temperature, and can have the wrong sign where couplings compete.", "A coupling's neighbours are the number of such pairs that an atom of its first site has, on average.", "With the same couplings, quantum spins S would have mean-field and Curie–Weiss temperatures (S + 1)/S times as large as these classical ones.", "The remaining notes are on the crystal's structure and ground state.", "In our tests on oxides, the gap in r²SCAN with a U missed measured ones by 0.5 eV on average, and was about as often too wide as too narrow.", "r²SCAN+U can choose the wrong magnetic order, or give one to a crystal that really has none."], "caution": "Some of these results are doubtful; see the notes after them.", "values": {"neel_temperature_K": 80, "mean_field_temperature_K": 217, "curie_weiss_temperature_K": -269, "model_keeps_the_order": true, "magnon_bandwidth_meV": 37, "fastest_magnon_speed_km_per_s": 15, "mean_spins_with_what_they_induce_μB": {"Mn": 2.96}, "chief_couplings": [{"pair": "Mn–Mn", "distance_Å": 3.79, "neighbours": 4, "spins": "opposed", "J_meV": -15.8}, {"pair": "Mn–Mn", "distance_Å": 5.36, "neighbours": 4, "spins": "parallel", "J_meV": -1.1}, {"pair": "Mn–Mn", "distance_Å": 6.8, "neighbours": 8, "spins": "half opposed", "J_meV": 0.05}, {"pair": "Mn–Mn", "distance_Å": 7.58, "neighbours": 4, "spins": "parallel", "J_meV": -0.6}]}, "measured": ["Measured: Néel temperature 170 K (β, K2NiF4 type, approximate).", "Measured: Néel temperature 170 K (K2NiF4 type, neutron diffraction)."], "structure": {"cell": {"a": 3.789, "c": 12.494}, "sites": [["Sr", "4e", 0, 0, 0.3557], ["Mn", "2a", 0, 0, 0], ["O", "4c", 0, 0.5, 0], ["O", "4e", 0, 0, 0.1554]], "relaxed_in": "r²SCAN+U (U = 1.7 eV on Mn)", "starting_structure": "a measured one from the Crystallography Open Database"}, "ground_state": {"method": "r²SCAN+U", "program": "dft", "energy_above_hull_meV_per_atom": 0, "magnetic_order": "antiferromagnetic"}, "notes_on_the_results": {"notes": ["In this calculation it is an insulator.", "All of one atom's couplings add up to: Mn +56.2 meV. In such a sum each counts as positive where it favours this order. The model fades them out between 7 and 14 Å, and each sum is of the faded ones, though the chief couplings are given whole. In the model, parallel spins lie 63 meV per spin above this order, with the structure held.", "In the model this order is stable against every small turn, so no spiral, canting or other order lies lower.", "In one direction its order has next to no stiffness, since its layers or chains are hardly coupled or since couplings cancel, and a lone layer or chain of such spins never quite orders. So the Monte Carlo's figure is only an estimate: the temperature at which the order spreads across the finite sample that was simulated, or across one of its layers. Whether and where the real crystal orders would depend on its anisotropy and on quantum fluctuations, which are left out.", "The magnons are from linear spin-wave theory without anisotropy. The long waves' speed in the slowest direction couldn't be settled.", "The response is on a k-mesh of 162 points, with a smearing of 0.05 eV.", "For Cr, Mn, Fe and Ni, r²SCAN's couplings are usually too strong (judging by Alaei et al., arXiv:2504.15764). Classical spins order too low, which partly hides that in the temperature."]}, "run_times": {"this_property": ["r²SCAN single point (14 atoms, 96 k-points, spin-polarised, light settings): 19 s on 4 vCPUs (AMD EPYC).", "r²SCAN single point with exchange couplings (14 atoms, 162 k-points, spin-polarised): 3.5 min on 16 vCPUs (Intel Xeon).", "UppASD, classical Heisenberg Monte Carlo temperature scan with the model's ground state and spin waves (2 spins and 126 couplings per cell, supercells of some thousands of spins): 3.1 min on 2 vCPUs (AMD EPYC).", "Together these used 64 vCPU-minutes."]}}